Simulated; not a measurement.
{"formula": "NbVNiIr", "space_group": "Pmmm", "property": "optical response and colour of a metal", "method": {"name": "r²SCAN", "program": "dft", "known_error": "In our tests on 21 metals, its reflectance near 633 nm missed the measured one by 4 percentage points in the median, but by 19 to 28 in copper, TiN and AuAl₂, and in an earlier test by 38 in VN."}, "notes": ["The spectrum is that of independent particles, without local fields or spin–orbit coupling. The free electrons' damping isn't calculated, but taken as 0.1 eV. The transitions between bands are smeared by 0.1 eV, and their lifetimes, which would smooth peaks and dips, are left out.", "A reflectance is a flat surface's at normal incidence, and the colour is that of its mirror reflection in daylight. They and ε are means over polarisations. The film is free-standing and has that mean ε, and the sunlight is AM1.5G. The sphere is far smaller than the wavelength, and a value for a range is a mean over photon energy.", "These are the figures of the magnetic order that is given, and can change much with that order. The plasma energy and colour can be far off if the moments are false.", "The lowest plasmon is taken as the first energy at which ε₁ rises through zero with an ε₂ under 2, or under 5 if that zero is sharp. The strongest peak of energy loss can lie far higher. Over 8 eV ε₁ often grazes zero, so the plasmon can be many eV wide, and another zero could have counted. Its energy hasn't been tested against measurement.", "The remaining notes are on the crystal's structure and ground state.", "r²SCAN can give a metal moments that are too large, or that the real one lacks, and can choose the wrong order."], "structure": {"cell": {"a": 3.782, "b": 3.811, "c": 3.853}, "sites": [["Nb", "1a", 0, 0, 0], ["V", "1d", 0.5, 0, 0.5], ["Ni", "1f", 0.5, 0.5, 0], ["Ir", "1g", 0, 0.5, 0.5]], "relaxed_in": "r²SCAN", "starting_structure": "a calculated one from the Alexandria database"}, "values": {"unscreened_plasma_energy_of_free_electrons_eV": 5.05, "least_unscreened_plasma_energy_over_polarisations_eV": 4.42, "polarisation_of_plasmon_and_onset": "along b", "lowest_plasmon_eV": 13.98, "interband_onset_eV": null, "reflectance_percent": {"450 nm": 59, "550 nm": 61, "633 nm": 63, "650 nm": 63}, "permittivity_at_633_nm": {"ε1": -2.6, "ε2": 34}, "interband_ε2": {"0.5 eV": 92, "0.75 eV": 52, "1 eV": 42, "1.25 eV": 42, "1.5 eV": 37, "2 eV": 32, "3 eV": 23, "5 eV": 11}, "plasmonic_quality_−ε1/ε2_at_633_nm": 0.08, "colour_CIELAB": {"L*": 82, "a*": 1, "b*": 2, "C*": 2}, "sunlight_absorbed_by_an_opaque_piece_percent": 35, "daylight_through_a_10_nm_film_percent": 14, "width_of_hyperbolic_range_eV": 0.0, "absorption_of_a_small_sphere_in_water_um2_per_um3": {"400 to 700 nm": 9.6, "700 to 1350 nm": 3.7}, "mean_interband_ε2_from_800_to_2500_nm": 49}, "ground_state": {"method": "r²SCAN", "program": "dft", "energy_above_hull_meV_per_atom": 98, "magnetic_order": "antiferromagnetic"}, "notes_on_the_results": {"notes": ["The free electrons' plasma energy is 5.05 eV (4.4 along a, 5.8 along b and 4.9 along c). The plasmon is given for light polarised along b, where the crystal conducts best. That polarisation's ε₁ first rises through zero at 1.45 eV, but with an ε₂ of 27 that is too damped to count as a plasmon. The lowest zero that is sharp, or has little loss, is the plasmon at 13.98 eV.", "For light polarised along b, the ε₂ of the transitions between bands is already over 1 at 0.3 eV, the lowest energy that is looked at, so no onset is given. A clear window, in which it stays under 1 just above the plasmon, is looked for only where the plasmon lies under 5 eV.", "At 633 nm, by axis, ε is −3.8 + 35i along a, 3.0 + 27i along b and −6.8 + 38i along c. Depending on the polarisation, it reflects 64% along a, 57% along b and 66% along c, a contrast of 9 points.", "The absorption of a small sphere of it in water has no strong, clear peak between 0.5 and 5 eV, but rises to 40 μm² per μm³ by 5 eV. The sphere's plasmon needs ε₁ near −3.5 and a small ε₂.", "From 1.46 eV to 3.34 eV, ε₁ is negative for one polarisation and positive for another. But to count as hyperbolic it has to be larger in size than ε₂ in both, and no such range is 0.05 eV wide. Within that stretch it comes nearest at 2.76 eV, where ε is −7.4 + 25i along a, 3.9 + 23i along b and −4.5 + 24i along c."]}, "run_times": {"this_property": ["r²SCAN single point with independent-particle optics (8 atoms, 2,560 k-points, 1,280-point k-mesh for the optics, 139 bands, k·p interpolation between the k-points, spin-polarised): 1.9 min on 16 vCPUs (AMD EPYC)."]}}